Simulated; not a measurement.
{"formula": "Ba2BiPdO6", "space_group": "C2/m", "property": "magnetic ordering temperature, exchange couplings and magnons", "method": {"name": "r²SCAN fit to collinear orders' energies, with a classical Monte Carlo", "program": "The DFT code and UppASD 6.0.2", "known_error": "On insulators in our tests, it came within a quarter of the measured ordering temperature for 8 of 17, and was mostly too high."}, "notes": ["These values belong to the calculated collinear order, which may well not be the real one, and another order would have others.", "The couplings are from the energies of collinear orders, with the relaxed crystal held. 16 runs were made, in cells of up to 40 atoms. The k-meshes have 30 to 72 points.", "The Curie–Weiss temperature is much rougher than an ordering temperature, and can have the wrong sign where couplings compete.", "A coupling's neighbours are the number of such pairs that an atom of its first site has, on average.", "With the same couplings, quantum spins S would have mean-field and Curie–Weiss temperatures (S + 1)/S times as large as these classical ones.", "The values leave out spin–orbit coupling.", "The remaining notes are on the crystal's structure and ground state.", "r²SCAN can choose the wrong magnetic order, or give one to a crystal that really has none."], "caution": "Some of these results are doubtful; see the notes after them.", "values": {"neel_temperature_K": null, "mean_field_temperature_K": null, "curie_weiss_temperature_K": -62, "model_keeps_the_order": null, "magnon_bandwidth_meV": null, "mean_spins_with_what_they_induce_μB": {"Pd": 1.0}, "chief_couplings": [{"pair": "Pd–Pd", "distance_Å": 5.24, "neighbours": 2, "spins": "opposed", "J_meV": 0.39}, {"pair": "Pd–Pd", "distance_Å": 5.66, "neighbours": 2, "spins": "opposed", "J_meV": -8.8}, {"pair": "Pd–Pd", "distance_Å": 7.72, "neighbours": 4, "spins": "parallel", "J_meV": 0.17}]}, "structure": {"cell": {"a": 11.638, "b": 5.665, "c": 5.243, "beta": 110.73}, "sites": [["Ba", "4i", 0.2689, 0, 0.7883], ["Bi", "2a", 0, 0, 0], ["Pd", "2d", 0, 0.5, 0.5], ["O", "4i", 0.1807, 0, 0.2524], ["O", "8j", 0.0668, 0.26, 0.7824]], "relaxed_in": "r²SCAN", "starting_structure": "a calculated one from the Alexandria database"}, "ground_state": {"method": "r²SCAN", "program": "dft", "energy_above_hull_meV_per_atom": 112, "magnetic_order": "antiferromagnetic"}, "notes_on_the_results": {"notes": ["They are fitted to E = −Σ J e·e over pairs of unit vectors, so a positive J favours parallel spins. There are 5 couplings, out to 7.7 Å, which take in those of longer bonds. Of the couplings, 2 are too small to tell from none, and taken as none. The fit misses the energies by 0.23 meV per spin, where those energies span 18 meV per spin. So large a misfit could hide weak couplings that matter, so the results are rough.", "All of one atom's couplings add up to: Pd +17.4 meV. In such a sum each counts as positive where it favours this order. In the model, parallel spins lie 17 meV per spin above this order, with the structure held.", "Cooled in UppASD, the model ends in a spiral or canted state, 0.10 meV per spin below this order. That gain is 1.2% of the cooled state's energy. In that state the Pd–Pd pairs at 5.24 Å that are opposed in this order have a mean cosine of +1.00, and the Pd–Pd pairs at 7.72 Å that are parallel in this order have a mean cosine of −1.00. The gain is under twice what the fit misses its own energies by, so it doesn't show which state is really lower.", "In a classical Monte Carlo (UppASD) the cooled state orders at 5.4 K, against 68 K in mean field. Since that state isn't the collinear order that was calculated, neither of its temperatures is given as a value. Its couplings of over a twentieth of the strongest join the spins only into chains. The Monte Carlo's figure then rests on what little holds the order together, and on the shape of the sample that was simulated, so it isn't given as a value. Whether and where the real crystal orders would also depend on quantum fluctuations and on the anisotropy, which is left out.", "The remaining notes are on the crystal's structure and ground state.", "Without a U, the gap in r²SCAN of a compound with moments on an open d shell can be several times too narrow."]}, "run_times": {"this_property": ["r²SCAN single point, 16 runs (spin-polarised): from 10 s (20 atoms, 64 k-points) to 28 s (40 atoms, 36 k-points) on 16 vCPUs (AMD EPYC), summing to 4.5 min.", "UppASD, classical Heisenberg Monte Carlo temperature scan with the model's ground state (2 spins and 8 couplings per cell, supercells of some thousands of spins): 90 s on 16 vCPUs (AMD EPYC).", "Together these used 95 vCPU-minutes."]}}